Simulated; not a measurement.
{"formula": "GdScO3", "space_group": "Pnma", "property": "lattice thermal conductivity", "of": {"temperature_K": 600}, "method": {"name": "the phonons' Boltzmann equation with three-phonon, four-phonon and isotope scattering but none by spins, and wave-like tunnelling between branches, on forces from r²SCAN", "program": "The DFT code, phono3py 4.13 and FourPhonon 1.3, with our own scripts for the force constants"}, "notes": ["The conductivity is a mean over directions, for the perfect lattice as it is at 0 K, whether or not that survives to this temperature.", "The force constants were fitted to the forces in 70 randomly displaced supercells, with Born charges found by perturbation theory with PBEsol, on the crystal as relaxed in that.", "The forces are those of its antiferromagnetic order at 0 K. Heat that the spins carry is left out, and so is their scattering of phonons. In our test at 300 K, MnF₂, MnO and MnTe, and NiO and Fe₂O₃ with a U, came out at 0.7 to 1.4 times their measured conductivities, but Cr₂O₃ at 3.4 times.", "The strongest bonds set the cubic forces' share, which says little of a loosely held atom.", "The carriers' medians are weighted by the heat that each mode carries, and that of the free path needn't be the product of the other two. These medians follow whichever modes still carry the heat, so more scattering can raise them.", "Branches are counted from the lowest at each wavevector.", "The phonons' mesh has 315 wavevectors, and a listed mode's share of the heat is that of all its equivalent wavevectors together. The modes nearest Γ also stand for the longer waves that the mesh misses, so their shares, and those of the lowest frequencies, depend on the mesh. The four-phonon rates are sampled at random, so the lifetime and share of a mode that is scattered mostly that way can be far off.", "Tunnelling between branches is in the conductivity, and is left out of the shares of the heat and of the medians. Tunnelling isn't calculated again for any figure in grains, with one isotope or without four-phonon scattering.", "The grains' walls are taken to scatter every phonon.", "The heat capacity and the diffusivity too are the vibrations' alone.", "Wavevectors q are in the reciprocal axes of the conventional cell.", "The remaining notes are on the crystal's structure and ground state.", "The gap in r²SCAN is typically 20 to 30% too narrow, by our tests.", "r²SCAN can choose the wrong magnetic order, or give one to a crystal that really has none."], "caution": "Some of these results are doubtful; see the notes after them.", "structure": {"cell": {"a": 5.749, "b": 7.945, "c": 5.479}, "sites": [["Gd", "4c", 0.0605, 0.25, 0.4819], ["Sc", "4a", 0, 0, 0], ["O", "4c", 0.4497, 0.25, 0.6222], ["O", "8d", 0.1955, 0.5639, 0.6931]], "relaxed_in": "r²SCAN", "starting_structure": "a measured one from the Crystallography Open Database"}, "values": {"conductivity_W_per_m_K": 2.1, "conductivity_by_axis_W_per_m_K": {"a": 2.1, "b": 2.0, "c": 2.3}, "isotopically_pure_conductivity_W_per_m_K": 2.1, "conductivity_in_100_nm_grains_W_per_m_K": 1.8, "lattice_thermal_diffusivity_mm2_per_s": 0.68, "isochoric_heat_capacity_MJ_per_m3_K": 3.11, "heat_carriers": {"median_free_path_nm": 21, "median_speed_km_per_s": 3.1, "median_lifetime_ps": 5.0, "percent_of_heat_capacity_that_carries_half_the_heat": 0.29}, "frequency_below_which_heat_is_carried_cm-1": {"50%": 56, "90%": 294}, "percent_of_heat_by_frequency_cm-1": {"0 to 50": 41, "50 to 100": 33, "100 to 150": 6, "150 to 200": 2, "200 to 250": 5, "250 to 300": 4, "300 to 350": 2, "350 to 400": 3, "over 400": 5}, "percent_of_heat_by_branch": {"1": 22, "2": 21, "3": 28, "4": 1, "5": 1, "6": 0, "7 to 60": 27}, "modes_that_carry_the_most_heat": [{"branch": 3, "at": "q = (0, 0, 1/9)", "equivalent_wavevectors": 2, "frequency_cm-1": 45, "speed_km_per_s": 6.3, "lifetime_ps": 17, "percent_of_heat": 6.9}, {"branch": 3, "at": "q = (1/7, 0, 0)", "equivalent_wavevectors": 2, "frequency_cm-1": 56, "speed_km_per_s": 6.1, "lifetime_ps": 12, "percent_of_heat": 6.5}, {"branch": 1, "at": "q = (0, 0, 1/9)", "equivalent_wavevectors": 2, "frequency_cm-1": 24, "speed_km_per_s": 3.4, "lifetime_ps": 40, "percent_of_heat": 4.9}, {"branch": 3, "at": "q = (1/7, 1/5, 0)", "equivalent_wavevectors": 4, "frequency_cm-1": 75, "speed_km_per_s": 5.3, "lifetime_ps": 5.8, "percent_of_heat": 3.8}, {"branch": 1, "at": "q = (0, 1/5, 0)", "equivalent_wavevectors": 2, "frequency_cm-1": 30, "speed_km_per_s": 3.4, "lifetime_ps": 22, "percent_of_heat": 3.7}, {"branch": 2, "at": "q = (1/7, 1/5, 1/9)", "equivalent_wavevectors": 8, "frequency_cm-1": 47, "speed_km_per_s": 3.1, "lifetime_ps": 8.5, "percent_of_heat": 3.3}, {"branch": 3, "at": "q = (1/7, 0, 1/9)", "equivalent_wavevectors": 4, "frequency_cm-1": 70, "speed_km_per_s": 5.8, "lifetime_ps": 4.2, "percent_of_heat": 3.1}, {"branch": 1, "at": "q = (1/7, 0, 1/9)", "equivalent_wavevectors": 4, "frequency_cm-1": 38, "speed_km_per_s": 3.2, "lifetime_ps": 13, "percent_of_heat": 3.1}], "heat_capacity_weighted_anharmonic_linewidth_percent_of_frequency": 6.5, "cubic_forces_at_classical_thermal_displacements_percent_of_harmonic": 20, "four_phonon_percent_of_heat_carrying_phonons_scattering": 22, "tunnelling_percent_of_conductivity": 29}, "ground_state": {"method": "r²SCAN", "program": "dft", "energy_above_hull_meV_per_atom": 0, "magnetic_order": "antiferromagnetic"}, "notes_on_the_results": {"notes": ["The conductivity would be 24% higher without four-phonon scattering, and unchanged in the relaxation-time approximation.", "Our own correction for the longest sound waves, which phono3py's mesh samples poorly, gives 14% of the conductivity.", "At 600 K its phonons are strongly damped. Heat then also shifts their frequencies, which is left out, and can change the value by a third or more.", "A separate calculation of its harmonic spectrum, by frozen waves, found no imaginary mode at its own wavevectors.", "The remaining notes are on the crystal's structure and ground state.", "Learned potentials relaxed some other structures of this formula and put them higher, and DFT didn't calculate them, so one may still be lower."], "on_the_method": {"known_error": "In our test of r²SCAN near 300 K on 7 crystals with such strongly damped phonons, it was typically a factor of 1.4 from the measured value, and mostly too low. None of those was a metal or a magnet, or held hydrogen."}}, "run_times": {"this_property": ["Drawing of randomly displaced supercells: 2 s on 4 vCPUs (AMD EPYC).", "r²SCAN single point, 74 runs (spin-polarised): from 41 s (60 atoms, 2×2×2 k-mesh) to 7.0 min (100 atoms, 2×2×2 k-mesh) on 16 vCPUs, summing to 2.2 h.", "PBEsol single point, 2 runs (20 atoms, spin-polarised): 16 s (36 k-points) and 2.4 min (150 k-points) on 4 vCPUs.", "PBEsol relaxation (20 atoms, 36 k-points, spin-polarised, 6 steps): 48 s on 16 vCPUs (Intel Xeon).", "PBEsol single point with band energies (20 atoms, 150 k-points, bands at 70 k-points, spin-polarised): 93 s on 16 vCPUs (AMD EPYC).", "PBEsol single point with band energies (20 atoms, 150 k-points, bands at 4 k-points, spin-polarised): 43 s on 4 vCPUs (AMD EPYC).", "PBEsol DFPT permittivity and Born charges with their ground state (20 atoms, 36 k-points, 144-point k-mesh for the field's response in a reduced basis, spin-polarised): 2.5 min on 16 vCPUs (AMD EPYC).", "phono3py and FourPhonon, phonon Boltzmann transport with three-phonon scattering and randomly sampled four-phonon processes, after a fit of force constants to given forces (20 atoms, 315 three-phonon q-points): 4.7 min on 16 vCPUs (AMD EPYC).", "Together these used 38 vCPU-hours."]}}